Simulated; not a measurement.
{"fragment": "SiH2I2", "formula": "SiH2I2", "face": "hexagonal MoSi₂(10-11)", "about": "Part of a network of reactions for the thermal atomic layer deposition of MoSi2 on itself. The slab was cut from the crystal at rev-vdW-DF2's lattice (a = 4.612, c = 6.600 Å), and is 6.8 Å thick, with its lowest 45% of atoms held and Si outermost. In rev-vdW-DF2 it had the lowest surface energy, by only 0.7%, of 24 endings of 6 low-index faces that aren't polar, each in its smallest cell, at chemical potentials midway between those of the film's equilibria with its two neighbouring solids. In rev-vdW-DF2's tests of this slab with Cl, CO and an adatom, a finer k-mesh than the energies' moved an energy of adsorption by up to 0.02 eV (1.5%), a wider cell (where the site was the same) by 0.02 eV (1.3%), and more held layers by 0.03 eV (2.0%), where the percentages are of those energies' mean size. The solid MoSi2 of a cycle's reactions is the usual form, against which this one's static energy is +0.028 eV an atom in rev-vdW-DF2. The film is taken to be this form of the crystal, though it may grow in another, or be amorphous.", "method": "Plane-wave PAW DFT. rev-vdW-DF2 made the structures and vibrations, from starts that learned potentials proposed, and r²SCAN+rVV10, optB88-vdW and RPBE are single points on those structures. optB88-vdW is close kin to rev-vdW-DF2, so their agreement shows little, and RPBE has no dispersion, so it binds large fragments too weakly. A star marks what is adsorbed. Each fragment is alone in its cell on a clean face, where a film that grows is crowded and rough. Energies are electronic, with no zero-point energy unless they say so. The slab is Mo18Si42, with its lowest 27 atoms held, in a cell of 1.07 nm² by 25 Å, with a dipole correction. Its k-mesh is 2×2 shifted for structures and 3×3 for energies, which are extrapolated from a Gaussian smearing of 0.2 eV. Each energy had a search for lower electronic states. rev-vdW-DF2's also tested for a magnet, and the other methods have spin only where it found one. Free molecules and solids were relaxed in rev-vdW-DF2 too, in cells and meshes of their own, and each method has one cutoff for them and the slab. Atoms count as bonded within 1.22 times the sum of their covalent radii plus 0.1 Å, and hollows of different stacking aren't told apart. Wavenumbers are with the slab held still, so by the reduced mass the stretch of a bond to one of its atoms is too low, by up to about half where that atom is much the lighter.", "search": "The learned potential PET-MAD relaxed 112 starts, which were made by bringing the free molecule down onto the face, so a form that lies behind a barrier isn't among them. It then tried 64 changes to the lowest. Another learned potential relaxed 144 more starts. DFT relaxed 5 of the proposed structures.", "known_errors": ["Against 9 binding energies of H, O and small molecules on Ru, Rh and Ir, derived from measurements, the mean absolute error was 0.33 eV (29% of the mean size) in rev-vdW-DF2, 0.49 (43%) in r²SCAN+rVV10, 0.33 (29%) in optB88-vdW and 0.29 (25%) in RPBE. In rev-vdW-DF2, all of them were too strong. RPBE's error is mostly that of NH₃ and two alkanes, which it binds too weakly or not at all. In rev-vdW-DF2, 7 differences between them of over 0.2 eV (0.61 on average) were 25% off, and 100% had the right sign. So rev-vdW-DF2 missed our pass mark (0.2 eV and 25%, with differences under 50% off and 85% right in sign). Trends between faces are barely tested. No measured case had a halogen, a precursor or a large ligand, or was on Mo or a compound.", "A random 75 early fragments were searched again, about three times as hard and from another seed. In rev-vdW-DF2 that found a state over 0.1 eV lower (3% of a mean formation energy) in 6 of them, by at most 0.8 eV. The larger ones among them had had about 50 to 65 starts on PET-MAD, where later ones have 112."], "first_starts_that_became_something_else_on_PET-MAD": {"SiHI* + H* + I*": 5, "SiHI2* + H*": 5}, "adsorption_energy_eV": {"reaction": "SiH2I2(g) → SiH2I2*", "rev-vdW-DF2": -0.64, "r²SCAN+rVV10": -0.63, "optB88-vdW": -0.73, "RPBE": 0.24, "range": "0.97 eV, 173% of their mean size (0.10 eV without RPBE)", "signs": "differ, but only by RPBE's"}, "formation_energy_eV": {"reaction": "2 HI(g) + SiH4(g) → SiH2I2* + 2 H2(g)", "rev-vdW-DF2": -1.97, "r²SCAN+rVV10": -2.04, "optB88-vdW": -2.09, "RPBE": -0.99, "range": "1.10 eV, 62% of their mean size (0.12 eV without RPBE)", "signs": "agree"}, "desorption": {"about": "Whole, by detailed balance with an ideal gas, assuming that every collision sticks with no barrier, on 15 sites a nm². It may react sooner. The adsorbate's atoms vibrate harmonically on a rigid slab, with imaginary modes and those under 50 cm⁻¹ raised to that, which understates the entropy of what is loosely bound.", "°C": [200, 300, 400], "rev-vdW-DF2_zero_point_change_on_adsorbing_eV": 0.01, "free_energy_of_adsorption_at_10_Pa_eV": {"rev-vdW-DF2": [0.65, 0.9, 1.15], "r²SCAN+rVV10": [0.65, 0.91, 1.16], "optB88-vdW": [0.55, 0.81, 1.06]}, "log10_rate_constant_per_s": {"rev-vdW-DF2": [10.6, 11.6, 12.2], "r²SCAN+rVV10": [10.6, 11.6, 12.3], "optB88-vdW": [9.6, 10.7, 11.5], "range": [1.0, 0.9, 0.8]}, "unbound_at_this_structure_or_too_weakly_bound_for_a_rate_in": ["RPBE"]}, "in_rev-vdW-DF2": {"bonded": "no bond to the slab", "bonds_to_the_slab_Å": "none, and the nearest contact is 3.29 Å", "own_bonds_Å": {"I1–Si2": 2.46, "Si2–H3": 1.49, "Si2–H4": 1.49, "Si2–I5": 2.47}, "bader_charge_e": 0.04, "bader_charges_e": {"I1": -0.5, "Si2": 2.26, "H3": -0.62, "H4": -0.62, "I5": -0.48}, "work_function_eV": {"clean": 5.07, "with_it": 4.68}, "largest_move_of_a_slab_atom_Å": 0.01, "wavenumbers_cm-1": "13 16 22 29 32 66 80 306 363 463 629 739 868 2154 2191", "poses_and_their_eV_above_it_on_the_structures_mesh": [["no bond to the slab", 0.0], ["no bond to the slab", 0.06]], "structure_Å": "I1 0.00 0.00 2.90; Si2 0.38 2.40 3.28; H3 0.14 2.69 4.72; H4 -0.50 3.17 2.36; I5 2.71 3.03 2.77"}, "run_times": ["a search for a fragment's poses with the learned potential PET-MAD (65 atoms): 357 s on 16 vCPUs (Intel Xeon).", "relaxations with a learned potential, and not DFT (65 atoms): 17 s on one shared H100.", "rev-vdW-DF2 relaxation of a slab, 6 runs (60 to 65 atoms): 35 to 296 s each on 16 vCPUs (Intel Xeon).", "rev-vdW-DF2 single point on a slab, with a search for lower electronic states, 3 runs (60 to 65 atoms): 21 to 204 s each on 16 vCPUs (AMD EPYC, Intel Xeon).", "r²SCAN+rVV10 single point on a slab, with a search for lower electronic states, 2 runs (60 to 65 atoms): 94 to 238 s each on 16 vCPUs (Intel Xeon).", "optB88-vdW single point on a slab, with a search for lower electronic states, 2 runs (60 to 65 atoms): 38 to 41 s each on 16 vCPUs (Intel Xeon).", "RPBE single point on a slab, with a search for lower electronic states, 2 runs (60 to 65 atoms): 33 to 42 s each on 16 vCPUs (Intel Xeon).", "rev-vdW-DF2 force constants of an adsorbate by finite differences in the DFT code (65 atoms): 883 s on 16 vCPUs (Intel Xeon)."]}